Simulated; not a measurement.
{"formula": "V4Rh4Pd5", "space_group": "I4/m", "property": "magnetocrystalline anisotropy and orbital moments", "method": {"name": "r²SCAN with spin–orbit coupling, in the projected form, by second variation, summed by tetrahedra, without the spins' canting", "program": "dft", "known_error": "On 20 ferromagnetic metals in our tests, given their measured structures and orders, it had the measured easy direction for 16 and the anisotropy constant within a factor of two for 10, but another order can reverse its sign. r²SCAN has no unique form for spins that can tilt. On 60 random magnets with small cells, in the DFT code but with smearing, older PAW data and coarser k-meshes, the spin–orbit part in its multicollinear form, which we trust less, differed from the projected form's by a median of 21%, and had the other sign for 6."}, "notes": ["The anisotropy is for 0 K, and includes the dipolar energy. We haven't tested the orbital moments against measurements.", "An element's sites are numbered as they come in the structure.", "The remaining notes are on the crystal's structure and ground state.", "r²SCAN can give a metal moments that are too large, or that the real one lacks, and can choose the wrong order."], "caution": "Some of these results are doubtful; see the notes after them.", "structure": {"cell": {"a": 9.724, "c": 3.869}, "sites": [["V", "8h", 0.1426, 0.2417, 0], ["Rh", "8h", 0.0918, 0.6228, 0], ["Pd", "2a", 0, 0, 0], ["Pd", "8h", 0.3089, 0.4501, 0]], "relaxed_in": "r²SCAN", "starting_structure": "a calculated one from the Alexandria database"}, "values": {"anisotropy_constant_MJ_per_m3": 0.029, "anisotropy_energy_meV_per_magnetic_atom": 0.0083, "easy_axis": "c", "direction_is_clear_of_the_k_point_error": false, "spin_magnetisation_T": 0.22, "orbital_moments_μB": {"spins along c": {"V": -0.002, "Rh": 0.025, "Pd1": 0.005, "Pd2": 0.009}, "spins along a": {"V": -0.002, "Rh": 0.024, "Pd1": 0.006, "Pd2": 0.008}}}, "ground_state": {"method": "r²SCAN", "program": "dft", "energy_above_hull_meV_per_atom": 93, "magnetic_order": "ferromagnetic", "kind_of_order_is_decided_in_this_method": false}, "notes_on_the_results": {"notes": ["Spin–orbit coupling is added to the collinear state by second variation. In r²SCAN the spin moments within atomic spheres are V 0.96, Rh −0.21, Pd2 −0.04 μB.", "The easy axis comes out as c. Spins at right angles to it, along a, cost 0.0083 meV per magnetic atom more, so K = 0.0290 MJ/m³, to within about 0.0196 from the k-points and how they are summed. K is too near its error, so which direction is easier isn't settled.", "In meV per magnetic atom, the energy along a less that along c is made of +0.0165 from spin–orbit coupling in second variation with smearing, −0.0112 from removing the smearing and +0.0029 from the dipolar fields between the atoms (without a sample's shape). Half the change in each element's spin–orbit energy is V +0.0204, Rh −0.0037, Pd +0.0040. That splits what two elements cause together equally between them, and would add up to the first part if second order were exact. The shares leave out what removing the smearing adds, so they are at best a rough guide to which element causes the anisotropy.", "Orbital moments are means over a site's atoms, projected on orthogonalised (Löwdin) atomic orbitals, in second variation, and positive where parallel to the atom's spin.", "The anisotropy field 2|K|/M would be 0.336 T and the hardness 0.88, but no field, magnetic hardness or energy product is given as a value, since K's sign isn't settled.", "The dipolar part is summed over the spin density of the run without spin–orbit coupling. It leaves out each atom's field on itself, taking an atom to be all the points that lie nearest to it. With touching spheres as the atoms, it would be +0.0032 meV per magnetic atom, in place of +0.0029.", "In its projected form, r²SCAN sees the spin density only along the direction that is being tested, so a tilt of the spins away from that direction has no exchange field. Symmetry lets the spins cant when they lie along some of these directions. The projected form leaves out the energy of that canting, which can exceed the whole anisotropy, and reverse its sign.", "The finest k-mesh has 3,000 points. The directions' energies are summed on it by tetrahedra, which have no smearing but converge more slowly with the k-mesh. The density, the spin and orbital moments and the elements' shares have a Gaussian smearing of 0.1 eV. The PAW data and the cutoff, of 495 eV, are the defaults of the DFT code.", "The remaining notes are on the crystal's structure and ground state.", "The magnetic order is undecided, since the lowest states are too close to rank with confidence."]}, "run_times": {"this_property": ["r²SCAN single point (13 atoms, 375 k-points, spin-polarised): 31 s on 8 vCPUs (Intel Xeon).", "NumPy and SciPy, dipolar sum over the spin density: 6 s on 8 vCPUs (Intel Xeon).", "r²SCAN single point with force-theorem magnetic anisotropy, continued from the converged state (13 atoms, 375 k-points, 3,000-point k-mesh for the non-self-consistent bands, spin-polarised): 6.9 min on 8 vCPUs (Intel Xeon).", "Together these used 60 vCPU-minutes."]}}